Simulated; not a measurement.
{"formula": "Ru3Si", "space_group": "P4/mmm", "property": "electric field gradients and quadrupole couplings", "method": {"name": "r²SCAN", "program": "dft", "known_error": "In our tests on 74 crystals, 83 quadrupole couplings of various elements lay typically 10% from the measured ones, and within 25% four times in five, though small ones can be far off."}, "notes": ["The gradients are for atoms at rest. Vzz is the tensor's principal value of largest size. A coupling is the size of eQVzz/h, for the isotope's tabulated quadrupole moment Q (Stone, IAEA, INDC(NDS)-0833, 2021). A site's number counts its element's sites in the structure's order."], "caution": "Some of these results are doubtful; see the notes after them.", "structure": {"cell": {"a": 2.808, "c": 6.59}, "sites": [["Ru", "1a", 0, 0, 0], ["Ru", "2h", 0.5, 0.5, 0.28], ["Si", "1b", 0, 0, 0.5]], "relaxed_in": "r²SCAN", "starting_structure": "a calculated one from the Alexandria database"}, "values": {"sites": {"Ru1": {"Vzz_1e21_V_per_m2": -4.66, "asymmetry": 0.0, "Vzz_axis": "along c", "isotope": "101Ru", "quadrupole_coupling_size_MHz": 51.9, "highest_NQR_line_MHz": 15.6}, "Ru2": {"Vzz_1e21_V_per_m2": 3.62, "asymmetry": 0.0, "Vzz_axis": "along c", "isotope": "101Ru", "quadrupole_coupling_size_MHz": 40.3, "highest_NQR_line_MHz": 12.1}, "Si": {"Vzz_1e21_V_per_m2": -1.76, "asymmetry": 0.0}}}, "ground_state": {"method": "r²SCAN", "program": "dft", "energy_above_hull_meV_per_atom": 76, "magnetic_order": "none"}, "notes_on_the_results": {"notes": ["By Löwdin's projections, Ru1's d orbitals hold 7.16 electrons, and dxy + dx²−y² − (dxz + dyz)/2 − dz² is −0.18, with z along the axis of Vzz; Ru2's d orbitals hold 7.39 electrons, and dxy + dx²−y² − (dxz + dyz)/2 − dz² is +0.06, with z along the axis of Vzz. These counts move charge from anions to cations, so they compare only between sites with like neighbours, and to about 0.03 electron. A positive imbalance makes Vzz more positive, but uneven p orbitals, which aren't counted, often outweigh it.", "At Si, a coarser mesh of k-points may change the gradient by up to a quarter, or by 0.04 × 10²¹ V/m² where it is small."]}, "run_times": {"this_property": ["r²SCAN single point with electric field gradients (4 atoms, 18,816 k-points): 17 s on 16 vCPUs (AMD EPYC).", "r²SCAN single point with electric field gradients (4 atoms, 7,744 k-points): 23 s on 4 vCPUs (AMD EPYC).", "r²SCAN single point (4 atoms, 4,046 k-points): 14 s on 4 vCPUs (AMD EPYC).", "Together these used 7.0 vCPU-minutes."]}}